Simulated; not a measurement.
{"formula": "Y5GaTe4", "space_group": "I4/m", "property": "relaxed structure and formation energy", "method": {"name": "r²SCAN+rVV10", "program": "dft", "known_error": "On compounds with a large volume per atom in our tests, it missed measured formation enthalpies by 0.06 eV per atom and volumes by 1.7% on average. Its competing phases and elements may have used one too. Put on one zero, their energies agreed within 0.13 meV per atom in nine of ten, but about one magnetic run in fifty ended in another state."}, "notes": ["A learned potential took the relaxation's first steps, and DFT finished it. No distortion of lower symmetry was looked for, except any that an order of spins or orbitals brings, so the crystal may be unstable against one.", "The values with spin–orbit coupling rest on a further run, with no atom moved. All the others leave it out.", "The hull is built from a list of measured and predicted phases of these elements, in the same method. Most of those were relaxed by a learned potential and then loosely by DFT, which in a few left the potential's cell as it was.", "In our tests the cohesive energies of 22 transition metals missed by 0.4 eV per atom on average, and a compound carries its elements' errors in proportion.", "The states at the Fermi level are averaged over about 0.1 eV.", "A label such as Y1 counts that element's sites, in the structure's order.", "The formation energy is relative to hcp Y (ferromagnetic in r²SCAN+rVV10, unlike the real metal; the moments lower that metal by about 40 meV per Y atom), α-Ga and trigonal Te.", "Our list of phases has no other structure of this formula, so none was compared."], "values": {"formation_energy_eV_per_atom": -1.463, "energy_above_hull_meV_per_atom": 7, "cohesive_energy_eV_per_atom": 4.94, "band_gap_eV": 0.0, "states_at_fermi_level_per_eV_per_atom": 0.36, "unenhanced_sommerfeld_coefficient_mJ_per_K2_per_mol_of_atoms": 0.84, "density_g_per_cm3": 5.97, "volume_Å3_per_atom": 28.5, "magnetic_order": "none", "formation_energy_with_spin_orbit_eV_per_atom": -1.456, "band_gap_with_spin_orbit_eV": 0.0, "states_at_fermi_level_with_spin_orbit_per_eV_per_atom": 0.36, "dimensions_of_bonding": 3, "is_polar": false, "nearest_neighbours_Å": {"Y–Ga": 2.84, "Y–Te": 3.06}, "neighbours": {"Y1": "2 Ga at 3.04 Å and 4 Te at 3.08 Å", "Y2": "1 Ga at 2.84 Å and 5 Te at 3.06 to 3.20 Å", "Ga": "6 Y (4 at 2.84 and 2 at 3.04 Å) [octahedron]", "Te": "6 Y at 3.06 to 3.20 Å"}, "lowest_mixture_of_other_formulas": [{"formula": "Y6GaTe5", "space_group": "C2/m", "share_of_atoms": 0.6, "formation_energy_eV_per_atom": -1.497, "structure_is_from": "Alexandria"}, {"formula": "Y4GaTe3", "space_group": "P2/c", "share_of_atoms": 0.4, "formation_energy_eV_per_atom": -1.428, "structure_is_from": "Alexandria"}], "energy_above_that_mixture_meV_per_atom": 7}, "structure": {"cell": {"a": 9.676, "c": 6.088}, "sites": [["Y", "2a", 0, 0, 0], ["Y", "8h", 0.2228, 0.4042, 0], ["Ga", "2b", 0, 0, 0.5], ["Te", "8h", 0.0923, 0.695, 0]], "relaxed_in": "r²SCAN+rVV10", "before_relaxation": {"source": "a calculated one from the Alexandria database", "space_group": "I4/m", "cell": {"a": 9.731, "c": 6.123}, "sites": [["Y", "2a", 0, 0, 0], ["Y", "8h", 0.2225, 0.4039, 0], ["Ga", "2b", 0, 0, 0.5], ["Te", "8h", 0.0922, 0.6949, 0]]}}, "notes_on_the_results": {"notes": ["Through its 4 Te, Y1 shares edges with 4 Y, and corners with 12 Y (Y–Te–Y 85 to 173°). Through its 5 Te, Y2 shares edges with 8 Y, and corners with 9 Y (Y–Te–Y 81 to 177°). That count leaves out Ga.", "The relaxed crystal is itself among the listed phases, one from Alexandria.", "No lower state came from starting with parallel spins."]}, "run_times": {"relaxation_and_ground_state": ["The learned potential PET-MAD, first guess at the structure, which DFT may not use (10 atoms): 11 s on 4 vCPUs (AMD EPYC).", "r²SCAN+rVV10 single point, 4 runs (10 atoms): from 10 s (108 k-points, light settings) to 26 s (32 k-points, spin-polarised) on 4 vCPUs (AMD EPYC), summing to 71 s.", "r²SCAN+rVV10 single point (10 atoms, 320 k-points): 9 s on 16 vCPUs (AMD EPYC).", "r²SCAN+rVV10 relaxation (10 atoms, 160 k-points, 5 steps): 16 s on 16 vCPUs (AMD EPYC).", "r²SCAN+rVV10 single point with band energies (10 atoms, 160 k-points, bands at 112 k-points): 13 s on 16 vCPUs (AMD EPYC).", "r²SCAN+rVV10 single point with density of states (10 atoms, 81 k-points, 648-point k-mesh for the density of states): 9 s on 16 vCPUs (AMD EPYC).", "r²SCAN+rVV10+SOC single point with density of states (10 atoms, 81 k-points, 648-point k-mesh for the density of states): 25 s on 16 vCPUs (AMD EPYC).", "Together these used 25 vCPU-minutes."]}}